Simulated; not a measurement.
{"subject": "Diffusion of one F adatom on Ag(111)", "series": ["Adatoms on Ag(111), in which the adatom changes", "F adatoms on metals' close-packed faces, in which the substrate's metal changes"], "substrate": "The cell has Ag₆₄ and one adatom, in 11.53 × 11.53 Å at 60°, and is 22.6 Å high. It was cut from the fcc crystal (a = 4.077 Å in r²SCAN+rVV10), with close-packed rows along x, and its lowest 32 atoms are held. The clean slab was relaxed in each semilocal method, also from one random shake, which found nothing lower by over 0.02 eV. No other reconstruction was tried, whatever the real face does.", "method": {"r²SCAN+rVV10": "Plane-wave PAW in the DFT code, with a cutoff of 570 eV (the middle of a smooth one), 3 × 3 k-points centred on Γ, Gaussian smearing of 0.15 eV extrapolated to zero, and a dipole correction. Sites and saddles were run without spin, unless a test of each found a lower magnetic state. Each site and saddle is converged to 0.03 eV/Å on DFT's own forces, and each saddle's DFT curvature along its path is negative or nearly zero, unless a doubt says otherwise. Forces had an SCF tolerance of 1e-6 eV an atom, which is looser than the default. Each energy had the default, and the program's search for lower electronic states.", "PBEsol": "Converged in the same way at its own lattice constant (-0.6%), with a cutoff of 510 eV. Its points began at r²SCAN+rVV10's, and it had no search of its own for other sites or paths.", "RPBE": "Converged in the same way at its own lattice constant (+3.3%), with a cutoff of 510 eV. Its points began at r²SCAN+rVV10's, and it had no search of its own for other sites or paths.", "search": "The learned potential PET-MAD-S v1.6.0, corrected to this case's 9 r²SCAN+rVV10 points, proposed the structures. From 6 unlike places it found 2 sites and traced 1 path between sites. Exchange with the surface's atoms isn't covered. Every energy here is DFT's, but which sites a saddle joins, and the stability of each point in other directions, rest on that corrected potential.", "left_out": "The energies have no zero-point or thermal part, and no spin–orbit coupling. The cell is neutral, and the surface has no defects but those named."}, "known_errors": ["Against 87 measured barriers on flat faces, mostly of metals, r²SCAN+rVV10's median error is 26% (0.08 eV), more often too high than too low, which misses our mark of 20%. Between cases that share an adatom or a substrate and differ by over 0.1 eV, it has the right order in 169 of 186 pairs, with a mean error of 47% of the mean difference. The measurements have errors too, and those of different laboratories sometimes differ severalfold. On the 67 that all three have, the median errors are 25% in r²SCAN+rVV10, 26% in PBEsol and 19% in RPBE.", "Against 26 measured adsorption energies of metal atoms, nearly all on metals, r²SCAN+rVV10's median error is 26% (0.53 eV; always guessing the measured median gives 15%), and it binds too strongly in 21. That misses our mark of 10%.", "A harder search from other starts, begun on another potential, was made for 24 random cases of this sort. It changed none of 31 barriers by over 0.03 eV, and 2 more had a value in only one of the searches. Rearranged structures are only met by chance, and it met one over 0.1 eV below the usual search's lowest in 1 of those cases. In one its lowest site was 1.6 eV (20%) higher.", "In 15 random cases on flat metals, two more layers with a finer k-mesh and more vacuum changed barriers by a mean of 0.01 eV (2% of their mean size) and at most 0.03 eV, and adsorption energies by a mean of 0.04 eV (1% or less of their mean size) and at most 0.14 eV. In 1 case the larger cell gave no barrier. In one more the two cells' lowest sites were unlike structures, 2.8 eV apart.", "In 11 random cases on flat metals, a wider cell changed barriers by a mean of 0.01 eV (3% of their mean size) and at most 0.07 eV, and adsorption energies by a mean of 0.04 eV (1% of their mean size) and at most 0.11 eV. In one more the two cells' lowest sites were unlike structures, 1.1 eV apart."], "meanings": "An adsorption energy is from the clean slab and the free atom, and is negative where the atom binds. A barrier for hopping is the highest saddle on the lowest route that was found from the adatom's lowest site to a copy of it, less that site's energy. A structure counts as rearranged, and not as a site, if an atom of the slab has left its place, or if the adatom lies over 2 Å below where it would touch the slab from above (by covalent radii).", "energies_eV": {"barrier for hopping, in the easiest direction": {"r²SCAN+rVV10": 0.133, "PBEsol": 0.115, "RPBE": 0.093}, "adsorption energy": {"r²SCAN+rVV10": -3.719, "PBEsol": -3.839, "RPBE": -3.369}}, "agreement_between_methods": ["The barrier for hopping spans 0.040 eV among these 3 methods, or 35% of their mean size.", "The adsorption energy spans 0.470 eV among these 3 methods, or 13% of their mean size.", "They agree on the sign of each energy that more than one of them gives."], "rates_per_second": {"about": "At 25, 100, 250 and 400 °C, for crossing one copy of that saddle from the site that its barrier counts from, by transition-state theory with no tunnelling or recrossing. Every method takes r²SCAN+rVV10's prefactors, which treat the adatom alone, on a held slab, as a quantum harmonic oscillator. The prefactors haven't been checked against measurements, and an error of 0.1 eV in a barrier changes a rate 49-fold at 25 °C and 5.6-fold at 400 °C.", "hopping, in the easiest direction": {"prefactor": "3.6e12, 3.6e12, 3.6e12, 3.6e12 (from vibrations of 5.1, 5.1 and 8.7 THz at the site, and 6.8 and 9.3 THz across the saddle)", "note": "The barrier is under 3 kT from 100 °C in RPBE, and from 250 °C in r²SCAN+rVV10 and PBEsol. The motion is then no longer by separate hops, and the rate is only a scale.", "r²SCAN+rVV10": "2.1e10, 5.8e10, 1.9e11, 3.7e11", "PBEsol": "4.1e10, 1.0e11, 2.8e11, 5.0e11", "RPBE": "9.7e10, 2.0e11, 4.6e11, 7.3e11", "fastest_over_slowest": "4.7, 3.5, 2.4, 2"}}, "routes_in_r²SCAN+rVV10": {"barrier for hopping, in the easiest direction": "Routes of this height span the whole plane. On the corrected potential one of them has 2 moves, of 1.7 and 1.7 Å, and advances by (2.9, 0.0) Å."}, "sites_and_saddles_in_r²SCAN+rVV10": {"lowest site": {"place": "an fcc hollow (above no atom of the second layer)", "nearest_neighbours_A": "3 Ag at 2.30", "height_over_the_clean_slab's_outermost_atom_A": 1.5, "most_displaced_atom_of_the_slab": "Ag, by 0.09 Å", "adatom's_Bader_charge_e": -0.72, "adatom's_Hirshfeld_moment_muB": 0.0, "change_in_the_work_function_eV": 0.26, "atoms_around_the_adatom_A": "F 0.00 0.00 0.00; Ag 0.00 1.75 -1.48; Ag -1.52 -0.88 -1.48; Ag 1.52 -0.88 -1.48; Ag 2.90 1.68 -1.53; Ag 0.00 -3.35 -1.53; Ag -2.91 1.68 -1.53; Ag -1.43 0.83 -3.83; Ag 1.43 0.83 -3.83; Ag 0.00 -1.65 -3.83"}, "saddle of the hop": {"energy_over_the_lowest_site_eV": 0.133, "place": "a bridge", "nearest_neighbours_A": "2 Ag at 2.22", "height_over_the_clean_slab's_outermost_atom_A": 1.6, "most_displaced_atom_of_the_slab": "Ag, by 0.10 Å", "adatom's_Bader_charge_e": -0.72, "adatom's_Hirshfeld_moment_muB": 0.0, "change_in_the_work_function_eV": 0.32, "adatom's_rough_share_of_the_motion_along_the_path": 0.94, "atoms_around_the_adatom_A": "F 0.00 0.00 0.00; Ag -1.54 0.03 -1.60; Ag 1.54 0.03 -1.60; Ag 0.00 -2.46 -1.60; Ag 0.00 2.54 -1.60; Ag 0.00 -0.78 -3.93; Ag -2.90 -2.48 -1.62; Ag 2.91 -2.48 -1.62; Ag 2.90 2.55 -1.62; Ag -2.90 2.55 -1.63"}, "other site 1": {"energy_over_the_lowest_site_eV": 0.028, "place": "an hcp hollow (above an atom of the second layer)", "nearest_neighbours_A": "3 Ag at 2.31", "height_over_the_clean_slab's_outermost_atom_A": 1.54, "most_displaced_atom_of_the_slab": "Ag, by 0.07 Å", "adatom's_Bader_charge_e": -0.73, "adatom's_Hirshfeld_moment_muB": 0.0, "change_in_the_work_function_eV": 0.28, "atoms_around_the_adatom_A": "F 0.00 0.00 0.00; Ag 0.00 -1.73 -1.52; Ag -1.50 0.87 -1.52; Ag 1.50 0.87 -1.52; Ag -2.90 -1.68 -1.56; Ag 0.00 3.35 -1.56; Ag 2.91 -1.68 -1.56; Ag 0.00 0.00 -3.86"}}, "clean_surface": {"work_function_eV": {"r²SCAN+rVV10": 4.53, "PBEsol": 4.61, "RPBE": 4.25}, "top_layer's_d_band_centre_from_the_Fermi_level_eV": {"r²SCAN+rVV10": {"Ag": -4.45}}}, "free_atom": {"moment_muB": {"r²SCAN+rVV10": 1.0, "PBEsol": 1.0, "RPBE": 1.0}}, "run_times": ["r²SCAN+rVV10 relaxation of a bulk metal in the DFT code (1 atoms): 8 s on 8 vCPUs (AMD EPYC).", "r²SCAN+rVV10 relaxation of a clean slab (64 atoms): 305 s on 16 vCPUs (AMD EPYC).", "search for sites and paths on the learned potential PET-MAD-S v1.6.0 (65 atoms): 56 s on 8 vCPUs (Intel Xeon).", "r²SCAN+rVV10 single points that steer the search in the DFT code, 2 runs (65 atoms): 67 to 400 s each on 16 vCPUs (Intel Xeon, Intel Xeon 6975P-C).", "search for sites and paths on the learned potential PET-MAD-S v1.6.0, corrected to the DFT points so far, 2 runs (65 atoms): 100 to 172 s each on 8 vCPUs (Intel Xeon).", "r²SCAN+rVV10 points that settle a minimum, and its search for lower states, in the DFT code, 2 runs (65 atoms): 1,306 to 1,453 s each on 16 vCPUs (Intel Xeon, Intel Xeon 6975P-C).", "r²SCAN+rVV10 points that settle a saddle, and its search for lower states, in the DFT code (65 atoms): 869 s on 16 vCPUs (Intel Xeon).", "r²SCAN+rVV10 single point of a clean slab, with the search for lower states, in the DFT code (64 atoms): 493 s on 16 vCPUs (Intel Xeon).", "r²SCAN+rVV10 states of a free atom in the DFT code (1 atoms): 36 s on 8 vCPUs (AMD EPYC).", "r²SCAN+rVV10 single points for the adatom's vibrations in the DFT code, 2 runs (65 atoms): 431 to 619 s each on 16 vCPUs (AMD EPYC 9755, Intel Xeon).", "PBEsol relaxation of a bulk metal in the DFT code (1 atoms): 8 s on 8 vCPUs (AMD EPYC).", "PBEsol relaxation of a clean slab, 2 runs (64 atoms): 17 to 150 s each on 16 vCPUs (AMD EPYC).", "PBEsol single point of a clean slab, with the search for lower states, in the DFT code (64 atoms): 248 s on 16 vCPUs (AMD EPYC).", "PBEsol states of a free atom in the DFT code (1 atoms): 11 s on 8 vCPUs (AMD EPYC).", "PBEsol points that settle a minimum, and its search for lower states, in the DFT code, 2 runs (65 atoms): 298 to 428 s each on 16 vCPUs (Intel Xeon).", "PBEsol points that settle a saddle, and its search for lower states, in the DFT code (65 atoms): 380 s on 16 vCPUs (Intel Xeon).", "RPBE relaxation of a bulk metal in the DFT code (1 atoms): 8 s on 8 vCPUs (AMD EPYC).", "RPBE relaxation of a clean slab, 2 runs (64 atoms): 17 to 169 s each on 16 vCPUs (AMD EPYC).", "RPBE single point of a clean slab, with the search for lower states, in the DFT code (64 atoms): 499 s on 16 vCPUs (AMD EPYC).", "RPBE states of a free atom in the DFT code (1 atoms): 22 s on 8 vCPUs (AMD EPYC 9755).", "RPBE points that settle a minimum, and its search for lower states, in the DFT code, 2 runs (65 atoms): 418 to 505 s each on 16 vCPUs (Intel Xeon, Intel Xeon 6975P-C).", "RPBE points that settle a saddle, and its search for lower states, in the DFT code (65 atoms): 358 s on 16 vCPUs (AMD EPYC)."]}